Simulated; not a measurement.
{"formula": "LaAl", "space_group": "Cmcm", "property": "relaxed structure and ground state", "method": {"name": "r²SCAN", "program": "ABINIT 10.8.3", "in_general": "The crystal is relaxed with density functional theory in ABINIT, a plane-wave PAW code, using r²SCAN, a meta-GGA functional, with spin. DFT starts from a learned potential's guess (PET-MAD or PET-OMat) where that lies near the starting structure, and from the starting structure too where the guess goes far. A few collinear magnetic orders are tried wherever a moment survives, and the relaxation keeps the starting symmetry unless such an order lowers it. All this is at 0 K, for perfectly ordered crystals, without zero-point energy, spin–orbit coupling, a Hubbard U or long-range dispersion forces. ABINIT's PAW files are the JTH set, which was made with PBE."}, "structure": {"cell": {"a": 9.471, "b": 7.791, "c": 5.77}, "sites": [["La", "8g", 0.177, 0.3371, 0.25], ["Al", "4a", 0, 0, 0], ["Al", "4c", 0, 0.6989, 0.25]], "relaxed_in": "r²SCAN", "starting_structure": "a calculated one from the Materials Project", "before_relaxation": {"space_group": "Cmcm", "cell": {"a": 9.471, "b": 7.795, "c": 5.742}, "sites": [["La", "8g", 0.1774, 0.3357, 0.25], ["Al", "4a", 0, 0, 0], ["Al", "4c", 0, 0.6983, 0.25]]}}, "values": {"volume_Å3_per_atom": 26.61, "density_g_per_cm3": 5.18, "formation_energy_eV_per_atom": -0.47, "band_gap_eV": 0.0, "magnetic_order": "none"}, "notes_on_the_results": {"notes": ["Relaxed LaAl: space group Cmcm, 8 atoms in the primitive cell, 26.61 Å³ per atom, 5.18 g/cm³", "Neighbours: La has 8 Al at 3.24 to 3.61 Å and 5 La (1 at 3.35, 2 at 3.48 and 2 at 3.84 Å). Al1 has 4 Al (2 at 2.75 and 2 at 2.88 Å) and 8 La (4 at 3.43 and 4 at 3.61 Å) [icosahedron]. Al2 has 2 Al at 2.75 Å (63° apart) and 8 La (2 at 3.24, 2 at 3.28 and 4 at 3.35 Å).", "Formation energy: −0.470 eV per atom, from double hcp La (space group P6_3/mmc) and fcc Al (space group Fm-3m).", "Magnetism: no moments. No lower state came from starting with parallel spins.", "Band gap (r²SCAN): none, so it is a metal. The density of states at the Fermi level, averaged over about 0.1 eV, is 0.38 per eV per atom."]}, "run_times": {"this_calculation": ["ABINIT, r²SCAN single point, 4 runs (8 atoms): from 96 s (120 k-points, light settings) to 4.0 min (120 k-points, spin-polarised, light settings) on 16 vCPUs (AMD EPYC), summing to 9.9 min.", "The learned potential PET-OMat, finite-difference Hessian to precondition DFT's relaxation, 2 runs (8 atoms): 9 to 10 s each on 4 vCPUs (AMD EPYC).", "ABINIT, r²SCAN relaxation, 2 runs (8 atoms, 4 steps): 6.9 min (96 k-points) and 9.1 min (240 k-points) on 16 vCPUs (AMD EPYC).", "ABINIT, r²SCAN single point with band energies (8 atoms, 200 k-points, bands at 118 k-points): 6.3 min on 16 vCPUs (AMD EPYC).", "Together these used 8.6 vCPU-hours."]}}